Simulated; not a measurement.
{"formula": "Sr4CaSe5", "space_group": "I4/mmm", "property": "relaxed structure and formation energy", "method": {"name": "r²SCAN+rVV10", "program": "dft", "known_error": "On compounds with a large volume per atom in our tests, it missed measured formation enthalpies by 0.06 eV per atom and volumes by 1.7% on average. Its competing phases and elements may have used one too. Put on one zero, their energies agreed within 0.13 meV per atom in nine of ten, but about one magnetic run in fifty ended in another state."}, "notes": ["A learned potential took the relaxation's first steps, and DFT finished it. No distortion of lower symmetry was looked for, except any that an order of spins or orbitals brings, so the crystal may be unstable against one.", "The hull is built from a list of measured and predicted phases of these elements, in the same method. Most of those were relaxed by a learned potential and then loosely by DFT, which in a few left the potential's cell as it was.", "A label such as Sr1 counts that element's sites, in the structure's order.", "The formation energy is relative to fcc Sr (ferromagnetic in r²SCAN+rVV10, unlike the real metal; the moments lower that metal by about 8 meV per Sr atom), fcc Ca and trigonal Se.", "Our list of phases has no other structure of this formula, so none was compared.", "The gap in r²SCAN+rVV10 is typically 20 to 30% too narrow, by our tests."], "values": {"formation_energy_eV_per_atom": -2.364, "energy_above_hull_meV_per_atom": 13, "cohesive_energy_eV_per_atom": 4.71, "band_gap_eV": 2.55, "gap_is_direct": false, "least_direct_gap_eV": 2.62, "density_g_per_cm3": 4.42, "volume_Å3_per_atom": 29.53, "magnetic_order": "none", "dimensions_of_bonding": 3, "is_polar": false, "nearest_neighbours_Å": {"Ca–Se": 3.0, "Sr–Se": 3.04}, "neighbours": {"Sr1": "6 Se (4 at 3.09, 1 at 3.13 and 1 at 3.14 Å) [SrSe₆ octahedron]", "Sr2": "6 Se (1 at 3.04, 4 at 3.09 and 1 at 3.12 Å) [SrSe₆ octahedron]", "Ca": "6 Se (2 at 3.00 and 4 at 3.09 Å) [CaSe₆ octahedron]", "Se1": "2 Sr at 3.04 Å and 4 Ca at 3.09 Å", "Se2": "1 Ca at 3.00 Å and 5 Sr (4 at 3.09 and 1 at 3.14 Å)", "Se3": "6 Sr (4 at 3.09, 1 at 3.12 and 1 at 3.13 Å)"}, "lowest_mixture_of_other_formulas": [{"formula": "SrSe", "space_group": "Fm-3m", "share_of_atoms": 0.8, "formation_energy_eV_per_atom": -2.388, "structure_is_from": "the Materials Project"}, {"formula": "CaSe", "space_group": "Fm-3m", "share_of_atoms": 0.2, "formation_energy_eV_per_atom": -2.337, "structure_is_from": "the Materials Project"}], "energy_above_that_mixture_meV_per_atom": 13}, "structure": {"cell": {"a": 4.374, "c": 30.867}, "sites": [["Sr", "4e", 0, 0, 0.199], ["Sr", "4e", 0, 0, 0.4015], ["Ca", "2a", 0, 0, 0], ["Se", "2b", 0, 0, 0.5], ["Se", "4e", 0, 0, 0.0972], ["Se", "4e", 0, 0, 0.3003]], "relaxed_in": "r²SCAN+rVV10", "before_relaxation": {"source": "a calculated one from the Alexandria database", "space_group": "I4/mmm", "cell": {"a": 4.417, "c": 31.17}, "sites": [["Sr", "4e", 0, 0, 0.199], ["Sr", "4e", 0, 0, 0.4017], ["Ca", "2a", 0, 0, 0], ["Se", "2b", 0, 0, 0.5], ["Se", "4e", 0, 0, 0.097], ["Se", "4e", 0, 0, 0.3004]]}}, "notes_on_the_results": {"notes": ["Through its 6 Se, Sr1 shares edges with 12 Sr, and corners with 5 Sr (Sr–Se–Sr 179 to 180°) and 1 Ca. Through its 6 Se, Sr2 shares edges with 8 Sr and 4 Ca, and corners with 6 Sr (Sr–Se–Sr 178 to 180°). Through its 6 Se, Ca shares edges with 8 Sr and 4 Ca, and corners with 2 Sr and 4 Ca (Ca–Se–Ca 180°).", "The relaxed crystal is itself among the listed phases, one from Alexandria.", "No moments survive from a start with parallel spins.", "The band gap is indirect, from Γ to the zone-boundary point k = (0, 0, 1). At their nearest, the two edges' k-points lie 0.20 Å⁻¹ apart. The least direct gap lies at a point near k = (0, 0, 0.67). Here k is in the reciprocal axes of the conventional cell."]}, "run_times": {"relaxation_and_ground_state": ["The learned potential PET-MAD, first guess at the structure, which DFT may not use (10 atoms): 9 s on 4 vCPUs (AMD EPYC).", "r²SCAN+rVV10 single point, 2 runs (10 atoms): 14 s (144 k-points) and 16 s (49 k-points, spin-polarised) on 4 vCPUs (AMD EPYC).", "r²SCAN+rVV10 relaxation (10 atoms, 49 k-points, 5 steps): 16 s on 4 vCPUs (AMD EPYC).", "r²SCAN+rVV10 single point with band energies, 3 runs (10 atoms, 49 k-points): from 14 s (bands at 10 k-points) to 25 s (bands at 33 k-points) on 4 vCPUs (AMD EPYC), summing to 53 s.", "Together these used 7.2 vCPU-minutes."]}}